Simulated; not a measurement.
{"formula": "Sc4In2O9", "space_group": "P-3c1", "property": "point defect", "of": {"defect": "interstitial In"}, "method": {"name": "HSE06 supercell at one k-point, with the atoms held where r²SCAN left them after a search in PBEsol, and corrected for its size", "program": "VASP 6.6.1, with our DFT code for the band gap and the permittivities, and pydefect 0.10.1 for the correction"}, "notes": ["Charges from +3 to +1 were calculated, in a supercell of 120 atoms whose images lie 10.8 Å apart. There, at one mean-value k-point, away from Γ, VASP relaxed eight defect structures with PBEsol, and then, with r²SCAN, the best at each charge that the defect held. A relaxation stops, often at its first step in the second functional, once it is predicted to gain under 4 meV more in the first or 8 meV in the second, and that gain is counted. One that runs out of steps may have up to 50 meV left. The size correction (after Kumagai and Oba) uses a static permittivity of 15.8 to 17.3 by axis.", "Only its likeliest places were calculated, so a lower one may have been missed. Only the nearest neighbours are listed, so longer bonds may be left out.", "The remaining notes are on the crystal's structure and ground state.", "The gap in r²SCAN is typically 20 to 30% too narrow, by our tests."], "caution": "Some of these results are doubtful; see the notes after them.", "structure": {"cell": {"a": 5.382, "c": 14.412}, "sites": [["Sc", "4d", "1/3", "2/3", 0.022], ["Sc", "4d", "1/3", "2/3", 0.3116], ["In", "4c", 0, 0, 0.1426], ["O", "6f", 0.3069, 0, 0.25], ["O", "12g", 0.0339, 0.3764, 0.9177]], "relaxed_in": "r²SCAN", "starting_structure": "a calculated one from the Alexandria database"}, "values": {"host_band_gap_eV": 5.43, "stable_charges": null, "transition_levels": [{"charges": "+3/+1", "above_valence_band_eV": 3.86, "below_conduction_band_eV": 1.57}, {"charges": "+1/0", "above_valence_band_eV": null, "below_conduction_band_eV": null}]}, "ground_state": {"method": "r²SCAN", "program": "our DFT code", "energy_above_hull_meV_per_atom": 45, "magnetic_order": "none"}, "notes_on_the_results": {"notes": ["VASP then ran HSE06 on three of the defect's structures and on the perfect cell, with the atoms held. Those are the states that were stable in r²SCAN or might become so, and the hybrid hasn't tested any other charge. The valence-band top is the perfect cell's highest level, moved by r²SCAN's step from its k-point to the true top, and the gap of 5.4 eV is HSE06's by our DFT code.", "The study in r²SCAN has these doubts. No charge more negative than +1 was calculated. The defect may rearrange again to take more carriers, so which of those are stable isn't known. The hybrid ran only on its structures, so a level beside a charge of 0 isn't settled here either.", "As the Fermi level rises through the gap, the defect's charge seems to go from +3 to +1, then 0. (+3/+1) lies 3.86 eV above the valence-band top and 1.57 eV below the conduction-band bottom. It takes more than one electron at once (negative U), and there the charge +2 lies 0.78 eV higher. (+1/0) isn't settled: at a charge of 0, its electron might trap itself in so polar a crystal, and no distortion that would trap it was calculated. It isn't known whether the defect can turn negative.", "Counting from the valence-band top, the study from r²SCAN's energies, in the same gap, has (+3/+1) at 3.89 eV; (+1/0) not settled. Not all of that study's levels are settled.", "At a charge of +3, it has 6 O at 2.15 Å and 2 Sc at 2.61 Å. At a charge of +1, it has 6 O at 2.24 to 2.47 Å and 2 In at 2.41 to 2.71 Å.", "HSE06 often makes so wide a gap too narrow, by a few tenths of an eV or, in the widest, by over 2 eV, so levels may lie further from one edge or both than is given, and one just inside the true gap may be missed."], "on_the_method": {"known_error": "This sort of defect wasn't checked systematically, but donors' levels deeper than 0.1 eV were 0.3 eV from measured ones on average, and anion vacancies' 0.5 eV."}}, "run_times": {"this_property": ["Our DFT code, r²SCAN single point (30 atoms, 36 k-points): 14 s on 4 vCPUs (Intel Xeon).", "Our DFT code, HSE06 single point (30 atoms, 36 k-points): 87 s on 16 vCPUs (AMD EPYC).", "Our DFT code, r²SCAN single point with band energies (30 atoms, 72 k-points, bands at 4 k-points): 19 s on 4 vCPUs (AMD EPYC).", "Our DFT code, r²SCAN DFPT Γ-point phonons, permittivity and Born charges with their ground state (30 atoms, 36 k-points, further k-points of its own for the field's response): 64 s on 16 vCPUs (AMD EPYC).", "pydefect, finite-size charge corrections, 14 runs: 2 to 3 s each on 4 vCPUs, summing to 32 s.", "Its runs, timed or not, include those on the perfect crystal, and the semilocal search for the defect's structures."]}}